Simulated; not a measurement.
{"formula": "Mg30ZnVO32", "space_group": "P4/mmm", "property": "relaxed structure and formation energy", "method": {"name": "r²SCAN+U (U = 1 eV on V)", "program": "dft", "known_error": "On oxides and halides with a U in our tests, it missed measured formation enthalpies by 0.03 eV per atom and volumes by 1% on average. Its competing phases and elements may have used any of our builds. Put on one zero, their energies agreed within 0.13 meV per atom in nine of ten, but about one magnetic run in fifty ended in another state."}, "notes": ["A learned potential took the relaxation's first steps, and DFT finished it. No distortion of lower symmetry was looked for, except any that an order of spins or orbitals brings, so the crystal may be unstable against one.", "The hull is built from a list of measured and predicted phases of these elements, in the same method. Most of those were relaxed by a learned potential and then loosely by DFT, which in a few left the potential's cell as it was.", "The energies of the metals with a U, and of O₂, F₂ and Cl₂, each have a shift that is fitted to measured formation enthalpies.", "A label such as Mg1 counts that element's sites, in the structure's order.", "The formation energy is relative to hcp Mg, hcp Zn, V's fitted energy and O₂'s fitted energy.", "Our list of phases has no other structure of this formula, so none was compared.", "The relaxed crystal is itself among the listed phases, one from the Materials Project.", "In our tests on oxides, the gap in r²SCAN with a U missed measured ones by 0.5 eV on average, and was about as often too wide as too narrow.", "r²SCAN+U can choose the wrong magnetic order, or give one to a crystal that really has none."], "caution": "Some of these results are doubtful; see the notes after them.", "values": {"formation_energy_eV_per_atom": -2.972, "energy_above_hull_meV_per_atom": 13, "band_gap_eV": 2.45, "density_g_per_cm3": 3.77, "volume_Å3_per_atom": 9.34, "magnetic_order": "ferromagnetic", "kind_of_order_is_decided_in_this_method": false, "net_moment_μB_per_formula_unit": 3.0, "dimensions_of_bonding": 3, "is_polar": false, "nearest_neighbours_Å": {"Mg–O": 2.07, "Zn–O": 2.13, "V–O": 2.14}, "neighbours": {"Mg1, Mg2, Mg3, Mg4, Mg5, Mg6, Mg7 and Mg8": "6 O at 2.07 to 2.11 Å [MgO₆ octahedron]", "Zn": "6 O at 2.13 Å [ZnO₆ octahedron]", "V": "6 O at 2.14 Å [VO₆ octahedron]", "O1 and O5": "5 Mg at 2.08 to 2.11 Å and 1 Zn at 2.13 Å", "O2 and O7": "5 Mg at 2.07 to 2.11 Å and 1 V at 2.14 Å", "O3, O4, O6 and O8": "6 Mg at 2.10 to 2.11 Å"}, "shortest_distances_of_other_pairs_Å": {"Mg–Zn": 2.97, "Mg–Mg": 2.97, "Mg–V": 2.98}, "lowest_mixture_of_other_formulas": [{"formula": "MgO", "space_group": "Fm-3m", "share_of_atoms": 0.938, "formation_energy_eV_per_atom": -3.047, "structure_is_from": "the Materials Project"}, {"formula": "ZnV2O4", "space_group": "I4_1/a", "share_of_atoms": 0.055, "formation_energy_eV_per_atom": -2.34, "structure_is_from": "the Materials Project"}, {"formula": "Zn", "share_of_atoms": 0.008}], "energy_above_that_mixture_meV_per_atom": 13}, "structure": {"cell": {"a": 8.423, "c": 8.423}, "sites": [["Mg", "1a", 0, 0, 0], ["Mg", "1c", 0.5, 0.5, 0], ["Mg", "2e", 0, 0.5, 0.5], ["Mg", "2f", 0, 0.5, 0], ["Mg", "4j", 0.2499, 0.2499, 0], ["Mg", "4k", 0.2495, 0.2495, 0.5], ["Mg", "8s", 0.2499, 0, 0.25], ["Mg", "8t", 0.2495, 0.5, 0.2496], ["Zn", "1b", 0, 0, 0.5], ["V", "1d", 0.5, 0.5, 0.5], ["O", "2g", 0, 0, 0.247], ["O", "2h", 0.5, 0.5, 0.2455], ["O", "4i", 0, 0.5, 0.2494], ["O", "4l", 0.25, 0, 0], ["O", "4m", 0.2523, 0, 0.5], ["O", "4n", 0.2496, 0.5, 0], ["O", "4o", 0.2456, 0.5, 0.5], ["O", "8r", 0.25, 0.25, 0.2504]], "relaxed_in": "r²SCAN+U (U = 1 eV on V)", "before_relaxation": {"source": "a calculated one from the Materials Project", "space_group": "P4/mmm", "cell": {"a": 8.53, "c": 8.531}, "sites": [["Mg", "1a", 0, 0, 0], ["Mg", "1c", 0.5, 0.5, 0], ["Mg", "2e", 0, 0.5, 0.5], ["Mg", "2f", 0, 0.5, 0], ["Mg", "4j", 0.25, 0.25, 0], ["Mg", "4k", 0.2494, 0.2494, 0.5], ["Mg", "8s", 0.25, 0, 0.2501], ["Mg", "8t", 0.2494, 0.5, 0.2495], ["Zn", "1b", 0, 0, 0.5], ["V", "1d", 0.5, 0.5, 0.5], ["O", "2g", 0, 0, 0.2465], ["O", "2h", 0.5, 0.5, 0.2451], ["O", "4i", 0, 0.5, 0.2494], ["O", "4l", 0.2501, 0, 0], ["O", "4m", 0.2529, 0, 0.5], ["O", "4n", 0.2496, 0.5, 0], ["O", "4o", 0.2453, 0.5, 0.5], ["O", "8r", 0.25, 0.25, 0.2504]]}}, "notes_on_the_results": {"notes": ["Through its 6 O, each Mg shares edges with 10 to 12 Mg, 0 to 1 Zn and 0 to 1 V, and corners with 2 to 6 Mg (Mg–O–Mg 178 to 180°), 0 to 2 Zn and 0 to 2 V. Through its 6 O, Zn shares edges with 12 Mg, and corners with 6 Mg. Through its 6 O, V shares edges with 12 Mg, and corners with 6 Mg.", "The magnetic order is undecided, since the lowest states are too close to rank with confidence. The spins lie 8.4 Å or more apart and hardly couple, so they would be paramagnetic at all but the lowest temperatures.", "Occupations of the d shells' natural orbitals, out of 1 for each spin, with U = 1 eV on V: V, majority 0.99 × 3, 0.16 × 2 and minority 0.14, 0.13, 0.05 × 3.", "Whether the band gap is direct is left open, since the calculated cell is nearly 32 copies of a smaller one, whose bands it folds together."]}, "run_times": {"relaxation_and_ground_state": ["The learned potential PET-OMat, first guess at the structure, which DFT may not use (64 atoms): 11 s on 4 vCPUs (AMD EPYC).", "r²SCAN+U single point, 11 runs (spin-polarised): from 18 s (64 atoms, 16 k-points, light settings) to 2.7 min (128 atoms, 75 k-points) on 16 vCPUs, summing to 9.8 min.", "r²SCAN+U relaxation (64 atoms, 3×3×3 k-mesh, spin-polarised, 5 steps): 20 s on 16 vCPUs (AMD EPYC).", "r²SCAN+U single point (64 atoms, 3×3×3 k-mesh, light settings): 58 s on 4 vCPUs (Intel Xeon).", "r²SCAN+U single point with band energies, 2 runs (64 atoms, 150 k-points, spin-polarised): 2.6 min (bands at 53 k-points) and 3.1 min (bands at 38 k-points) on 16 vCPUs (Intel Xeon).", "Together these used 4.3 vCPU-hours."]}}